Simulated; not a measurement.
{"formula": "MnPO4·H2O", "space_group": "C2/c", "property": "band gap and magnetic moments under pressure", "method": {"name": "r²SCAN+U (U = 1.7 eV on Mn), from cells of slightly less and more volume with the shape and atoms relaxed, at 0 K", "program": "dft", "known_error": "In our tests of r²SCAN on nine mostly stiff crystals without moments, the gap's dE/d ln V was on average 1.0 eV from the measured one and its dE/dP 7 meV per GPa, though a soft crystal's error per GPa can be many times that, and those tests say nothing of a magnet's slopes."}, "notes": ["The remaining notes are on the crystal's structure and ground state.", "In our tests on oxides, the gap in r²SCAN with a U missed measured ones by 0.5 eV on average, and was about as often too wide as too narrow.", "r²SCAN+U can choose the wrong magnetic order, or give one to a crystal that really has none."], "structure": {"cell": {"a": 6.864, "b": 7.574, "c": 7.396, "beta": 112.02}, "sites": [["Mn", "4c", 0.25, 0.25, 0], ["H", "8f", 0.088, 0.0238, 0.7033], ["P", "4e", 0, 0.4226, 0.25], ["O", "4e", 0, 0.8999, 0.25], ["O", "8f", 0.0368, 0.306, 0.0969], ["O", "8f", 0.1971, 0.461, 0.8452]], "relaxed_in": "r²SCAN+U (U = 1.7 eV on Mn)", "starting_structure": "a measured one from the Crystallography Open Database"}, "values": {"gap_slope_with_pressure_meV_per_GPa": -24.1, "gap_slope_with_log_volume_eV": 1.56, "least_direct_gap_slope_with_log_volume_eV": 1.47, "log_moment_slope_with_log_volume": 0.11, "hydrostatic_bulk_modulus_GPa": 64.6}, "ground_state": {"method": "r²SCAN+U", "program": "dft", "energy_above_hull_meV_per_atom": 0, "band_gap_eV": 2.18, "magnetic_order": "antiferromagnetic"}, "notes_on_the_results": {"notes": ["With 2% less and more volume (steps of 0.02 in ln V), and the shape and atoms relaxed, in the same magnetic order, the pressure changes by +1.35 and −1.23 GPa, which is a bulk modulus of 64.6 GPa. Each 1% of volume changes a by 0.19%, b by 0.25% and c by 0.39%, and the angles too.", "The r²SCAN+U gap changes by −34 meV when squeezed and by +28 meV when stretched, so dE/d ln V is 1.56 eV and dE/dP is −24.1 meV per GPa.", "The least direct gap changes by −32 meV when squeezed and by +27 meV when stretched, so its dE/d ln V is 1.47 eV and its dE/dP is −22.7 meV per GPa.", "The integral of the spin density's size, which is 0.46 μB per atom, changes by −0.22% when squeezed and by +0.23% when stretched, so d ln m/d ln V is 0.11."]}, "run_times": {"this_property": ["r²SCAN+U relaxation in a fixed cell, 7 runs (36 atoms, 120 k-points, spin-polarised): from 32 s (3 steps) to 71 s (6 steps) on 16 vCPUs (AMD EPYC), summing to 6.1 min.", "r²SCAN+U single point with band energies, 3 runs (36 atoms, 120 k-points, spin-polarised): from 28 s (bands at 40 k-points) to 35 s (bands at 39 k-points) on 16 vCPUs (AMD EPYC), summing to 93 s.", "Together these used 2.0 vCPU-hours."]}}